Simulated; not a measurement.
{"material": "amorphous SiO₂/largely crystalline HfO₂ with an oxide layer of 50% Dy and 50% Ga", "family": "dipole layers between amorphous silica and largely crystalline hafnia", "design": {"dopant": "Ga", "codopant": "Dy", "share": 50}, "added_cations_1e14_per_cm2": {"Dy": 3.63, "Ga": 3.63}, "method": "Learned potentials made this structure. NEP89 quenched the two films, and PET-MAD relaxed them, and then, with every mass set to 25 u, melted the middle of the stack at 5000 K, held it at 3200 K for 4.5 ps, cooled it to 1400 K in 9 ps and then to 100 K, and relaxed it. r²SCAN in our DFT code at 500 eV (PAW, Γ point, dipole correction) then relaxed it for up to 12 steps, towards 0.12 eV/Å. Atoms tagged 0 stayed where the potentials put them, and those tagged 2 moved as one body. The undoped stacks' and crystalline oxides' values were calculated beforehand in our DFT code, with the same PAW files. A threshold shift is the vacuum step of a blank, which is the same stack with a layer of HfO₂, less this stack's. The learned potential is poor for open 4f shells, so it melted Y in place of Dy, and only the DFT relaxation tells the two apart. There Dy is trivalent, with its 4f electrons held in the core, so their levels are left out of the gap.", "check_against_measurements": "This method missed its check: for six elements, differences between mean shifts were 0.32 V off, where 0.25 was allowed and predicting no change gives 0.44. That supports a large change's direction, and not its size. The other quantities are unchecked. Measured with Dy alone, in other stacks: about −0.25 V from a 1 nm cap, of which an unknown share reached the interface (Van Elshocht et al., Journal of Vacuum Science and Technology B 27, 209, 2009). No measured shift was compared for Ga.", "limits": "There is no silicon channel, gate metal or fixed charge, and the layer was put at the interface by hand. The potentials have no explicit long-range electrostatics. PET-MAD's energies favour large dipoles more than r²SCAN's do, so it probably exaggerates differences between layers. The slab's free faces can set its gap. The melt's height is fixed by an assumed volume for each oxide, which the added thickness mostly repeats.", "note": "This is one small glass. Its step scatters from glass to glass by 0.6 to 1.2 V, depending on the layer, so only the mean of many is a prediction. A state's shares are as our DFT code divides it among the atoms, and another division would give other shares.", "caution": "Some of these results are doubtful; see the notes after them.", "zero_of_the_shifts": "The blank only adds HfO₂ to HfO₂, which should shift nothing, yet its vacuum step lies 0.26 ± 0.05 V from that of the stack with no layer, for an unknown cause. So the zero of these shifts is unsure by about that much, and those from the blank were mostly more negative than the measured ones. This layer's mean shift is negative from the blank and positive from the stack with no layer, so the calculation doesn't show which way it moves a threshold.", "threshold_shift_of_all_cells_V": {"mean": -0.204, "standard_error": 0.069, "cells": 127, "mean_from_the_stack_with_no_layer": 0.061}, "r2SCAN": {"vacuum_step_hafnia_less_silica_eV": -1.174, "slab_gap_eV": 4.032, "highest_filled_state_shares": {"O": 0.95, "Si": 0.01, "Hf": 0.03, "Dy": 0.02, "Ga": 0.0}, "lowest_empty_state_shares": {"O": 0.64, "Si": 0.07, "Hf": 0.12, "Dy": 0.05, "Ga": 0.12}, "threshold_shift_V": -0.287, "largest_force_left_eV_per_angstrom": 0.093, "dopants": {"Dy": {"effective_coordination_number": 5.11, "oxygen_bond_angstrom": 2.277, "share_of_its_oxygens_on_Si": 0.29, "share_of_its_oxygens_on_Hf": 0.76}, "Ga": {"effective_coordination_number": 3.93, "oxygen_bond_angstrom": 1.83, "share_of_its_oxygens_on_Si": 0.5, "share_of_its_oxygens_on_Hf": 0.43}}, "Si_O_Si_bridges": 43, "oxygens_on_one_Si": 10, "O_O_bonds": 0}, "structure_from_the_learned_potentials": {"cell_angstrom": [10.5, 10.5, 29.0], "elements": "O Si O O O O O O O O O O O Si Si Si O O Si Si O O O O Si Si O Si Si O Si O Si O O O O Si O Si Si O O O Si O O O O O Si O O O O O O O Si O Si O Si O O Si Si Si Si O O O Hf O O Hf Hf O O O O O O O O O O O O Hf O O O Hf O Hf O O O O O O Hf O Hf O O Hf Hf Hf O O Hf O O O Hf Hf O O O O Hf O Hf Hf O Hf O Hf O Hf O O Hf Hf O O O Hf O O O Hf O O Dy O Dy Ga O Ga O Dy O Ga O O Dy O O O Ga O", "tags": "01100111000100001100110111110001100100111000001010010110000111100011001111121122222111212221111211212221112211212222112211212122112221122211121211111111111111111111", "positions_angstrom": [[9.02, 7.674, 6.153], [7.456, 5.516, 14.316], [3.399, 7.781, 10.926], [6.569, 7.898, 8.763], [5.704, 0.952, 7.805], [5.12, 0.504, 14.164], [7.054, 6.057, 12.813], [2.56, 1.635, 9.928], [7.184, 9.766, 6.215], [5.627, 4.313, 5.587], [6.888, 3.154, 7.472], [10.197, 3.188, 12.825], [9.786, 10.264, 6.113], [10.114, 6.482, 6.491], [3.222, 9.884, 6.433], [6.782, 3.162, 5.844], [8.259, 6.699, 15.04], [10.027, 8.013, 12.942], [4.653, 4.762, 6.853], [9.652, 3.538, 6.128], [5.712, 6.006, 10.481], [0.831, 7.299, 10.615], [3.261, 10.345, 7.985], [5.626, 2.763, 9.844], [5.707, 5.604, 12.042], [2.133, 7.899, 9.889], [1.855, 9.506, 9.848], [10.015, 7.224, 11.535], [9.175, 4.836, 8.75], [6.327, 1.685, 5.353], [5.993, 0.391, 6.281], [7.31, 9.883, 10.426], [5.993, 9.675, 13.874], [0.166, 2.249, 5.986], [3.303, 5.57, 6.428], [10.11, 5.643, 12.05], [5.41, 5.811, 7.819], [2.508, 6.942, 6.845], [5.144, 8.642, 12.951], [5.453, 2.59, 11.416], [7.881, 8.662, 9.516], [2.224, 7.022, 8.438], [3.272, 8.268, 6.353], [9.987, 6.098, 8.083], [8.67, 9.215, 6.644], [1.891, 0.118, 5.812], [8.761, 7.693, 10.539], [4.352, 3.371, 7.689], [9.144, 0.828, 11.674], [10.084, 5.055, 5.681], [0.534, 0.724, 6.516], [9.786, 4.136, 10.1], [1.067, 7.062, 6.134], [1.63, 1.194, 12.422], [5.741, 3.961, 12.237], [8.748, 9.251, 8.265], [8.274, 3.358, 5.272], [9.363, 3.619, 7.711], [5.638, 2.512, 8.278], [3.938, 2.322, 11.96], [7.647, 0.292, 11.729], [4.363, 6.21, 12.717], [0.063, 4.175, 11.52], [4.597, 10.316, 5.713], [0.81, 0.624, 8.145], [6.348, 6.304, 9.019], [2.384, 2.216, 11.438], [3.799, 7.756, 12.536], [2.168, 0.381, 9.035], [7.698, 5.417, 9.014], [7.427, 9.973, 13.13], [1.623, 3.676, 11.301], [0.126, 7.817, 18.045], [8.818, 6.837, 17.971], [7.236, 8.946, 19.991], [1.888, 0.798, 23.296], [3.592, 7.982, 18.023], [0.473, 6.324, 19.382], [3.637, 7.197, 23.727], [3.637, 10.004, 23.668], [7.136, 10.006, 23.676], [7.139, 1.948, 23.726], [3.638, 4.755, 23.673], [3.64, 4.611, 15.687], [0.308, 1.026, 19.277], [0.371, 3.268, 16.019], [8.878, 4.802, 21.72], [5.381, 9.264, 18.091], [8.886, 7.523, 21.912], [8.887, 0.801, 23.298], [5.386, 10.05, 21.714], [7.231, 1.028, 19.712], [1.788, 9.137, 18.07], [5.31, 0.055, 19.664], [10.471, 8.955, 19.931], [1.888, 6.049, 23.3], [8.888, 1.319, 17.708], [1.744, 3.899, 17.977], [8.876, 10.05, 21.714], [8.665, 9.295, 17.78], [7.135, 4.757, 23.681], [5.386, 4.801, 21.719], [5.389, 0.8, 23.299], [5.736, 4.108, 17.75], [5.316, 4.875, 19.617], [3.616, 8.835, 19.964], [3.637, 1.945, 23.726], [0.138, 3.386, 22.2], [1.908, 10.325, 19.687], [1.995, 4.988, 19.647], [1.885, 4.797, 21.717], [0.107, 8.358, 15.875], [3.639, 8.635, 22.197], [1.888, 2.271, 21.908], [5.388, 7.522, 21.914], [1.885, 10.046, 21.713], [1.81, 4.925, 16.24], [10.457, 2.743, 18.126], [0.135, 10.005, 23.665], [0.138, 7.197, 23.726], [6.786, 1.702, 16.022], [3.495, 0.909, 19.758], [0.138, 8.634, 22.196], [8.792, 3.797, 17.997], [7.138, 3.391, 22.203], [8.903, 10.393, 19.478], [7.139, 7.199, 23.728], [3.638, 3.386, 22.2], [0.175, 3.69, 19.993], [7.095, 2.45, 18.132], [0.139, 1.946, 23.725], [8.886, 6.051, 23.303], [5.39, 2.273, 21.914], [5.396, 1.311, 18.08], [7.058, 7.828, 18.27], [5.388, 6.05, 23.304], [8.888, 2.274, 21.912], [0.136, 4.755, 23.671], [6.976, 3.64, 20.005], [4.969, 0.207, 16.37], [3.648, 3.777, 20.143], [1.887, 7.52, 21.91], [1.92, 6.695, 17.166], [7.137, 8.64, 22.2], [8.246, 4.11, 14.346], [6.062, 5.005, 14.979], [1.784, 9.52, 14.955], [2.593, 8.207, 13.492], [8.473, 0.085, 15.854], [9.995, 3.969, 14.567], [3.647, 6.167, 19.157], [5.144, 5.342, 16.491], [5.334, 6.972, 17.233], [8.842, 5.288, 19.56], [6.518, 9.385, 15.425], [9.962, 7.181, 14.59], [10.288, 0.468, 14.577], [3.551, 9.232, 16.228], [5.141, 2.752, 14.742], [3.781, 1.698, 15.905], [0.465, 5.577, 14.782], [6.762, 6.331, 19.551], [10.37, 1.238, 12.927], [6.517, 1.482, 11.863]]}, "structure_after_r2SCAN": {"cell_angstrom": [10.5, 10.5, 29.0], "elements": "O Si O O O O O O O O O O O Si Si Si O O Si Si O O O O Si Si O Si Si O Si O Si O O O O Si O Si Si O O O Si O O O O O Si O O O O O O O Si O Si O Si O O Si Si Si Si O O O Hf O O Hf Hf O O O O O O O O O O O O Hf O O O Hf O Hf O O O O O O Hf O Hf O O Hf Hf Hf O O Hf O O O Hf Hf O O O O Hf O Hf Hf O Hf O Hf O Hf O O Hf Hf O O O Hf O O O Hf O O Dy O Dy Ga O Ga O Dy O Ga O O Dy O O O Ga O", "tags": "01100111000100001100110111110001100100111000001010010110000111100011001111121122222111212221111211212221112211212222112211212122112221122211121211111111111111111111", "positions_angstrom": [[9.02, 7.674, 6.153], [7.197, 5.589, 14.182], [3.412, 7.811, 10.819], [6.569, 7.898, 8.763], [5.704, 0.952, 7.805], [4.876, 0.538, 13.948], [6.884, 6.153, 12.674], [2.541, 1.644, 9.928], [7.184, 9.766, 6.215], [5.627, 4.313, 5.587], [6.888, 3.154, 7.472], [10.065, 3.263, 12.744], [9.786, 10.264, 6.113], [10.114, 6.482, 6.491], [3.222, 9.884, 6.433], [6.782, 3.162, 5.844], [7.962, 6.774, 14.929], [9.934, 8.119, 12.856], [4.653, 4.762, 6.853], [9.652, 3.538, 6.128], [5.59, 5.981, 10.398], [0.814, 7.335, 10.583], [3.261, 10.345, 7.985], [5.576, 2.792, 9.831], [5.545, 5.632, 11.955], [2.114, 7.92, 9.851], [1.827, 9.525, 9.845], [9.984, 7.285, 11.474], [9.175, 4.836, 8.75], [6.327, 1.685, 5.353], [5.993, 0.391, 6.281], [7.226, 9.884, 10.406], [5.789, 9.72, 13.782], [0.166, 2.249, 5.986], [3.303, 5.57, 6.428], [10.061, 5.708, 11.975], [5.41, 5.811, 7.819], [2.508, 6.942, 6.845], [5.039, 8.622, 12.863], [5.372, 2.612, 11.39], [7.848, 8.686, 9.499], [2.224, 7.022, 8.438], [3.272, 8.268, 6.353], [9.987, 6.098, 8.083], [8.67, 9.215, 6.644], [1.891, 0.118, 5.812], [8.731, 7.717, 10.49], [4.352, 3.371, 7.689], [9.03, 0.856, 11.6], [10.084, 5.055, 5.681], [0.534, 0.724, 6.516], [9.78, 4.126, 10.074], [1.067, 7.062, 6.134], [1.498, 1.218, 12.377], [5.62, 3.996, 12.193], [8.748, 9.251, 8.265], [8.274, 3.358, 5.272], [9.363, 3.619, 7.711], [5.638, 2.512, 8.278], [3.857, 2.352, 11.967], [7.543, 0.31, 11.698], [4.188, 6.205, 12.621], [0.03, 4.238, 11.488], [4.597, 10.316, 5.713], [0.81, 0.624, 8.145], [6.348, 6.304, 9.019], [2.308, 2.23, 11.428], [3.683, 7.773, 12.443], [2.168, 0.381, 9.035], [7.698, 5.417, 9.014], [7.278, 10.033, 13.124], [1.583, 3.707, 11.309], [-0.356, 8.066, 17.827], [8.343, 7.094, 17.708], [6.753, 9.214, 19.688], [1.387, 1.078, 23.005], [3.126, 8.198, 17.772], [-0.014, 6.569, 19.113], [3.136, 7.476, 23.437], [3.136, 10.283, 23.378], [6.634, 10.285, 23.386], [6.638, 2.227, 23.436], [3.136, 5.034, 23.383], [3.285, 4.742, 15.382], [-0.158, 1.263, 19.033], [0.043, 3.376, 15.853], [8.376, 5.081, 21.429], [4.883, 9.478, 17.842], [8.385, 7.802, 21.622], [8.385, 1.08, 23.008], [4.885, 10.329, 21.424], [6.751, 1.296, 19.449], [1.335, 9.341, 17.804], [4.839, 0.307, 19.379], [9.991, 9.21, 19.668], [1.386, 6.328, 23.01], [8.431, 1.567, 17.48], [1.33, 4.098, 17.782], [8.375, 10.329, 21.424], [8.246, 9.546, 17.518], [6.634, 5.036, 23.391], [4.885, 5.08, 21.429], [4.887, 1.079, 23.009], [5.263, 4.325, 17.487], [4.843, 5.131, 19.34], [3.122, 9.091, 19.706], [3.136, 2.224, 23.436], [-0.363, 3.665, 21.91], [1.45, 10.567, 19.4], [1.535, 5.27, 19.38], [1.384, 5.076, 21.427], [-0.248, 8.502, 15.694], [3.138, 8.914, 21.907], [1.387, 2.55, 21.618], [4.886, 7.801, 21.624], [1.384, 10.325, 21.422], [1.486, 5.06, 16.037], [10.008, 2.984, 17.905], [-0.366, 10.284, 23.375], [-0.363, 7.476, 23.436], [6.384, 1.92, 15.752], [3.026, 1.161, 19.44], [-0.363, 8.913, 21.906], [8.341, 4.043, 17.686], [6.636, 3.67, 21.913], [8.425, 10.657, 19.221], [6.638, 7.478, 23.438], [3.137, 3.665, 21.909], [-0.328, 3.96, 19.727], [6.635, 2.694, 17.861], [-0.362, 2.225, 23.435], [8.385, 6.33, 23.013], [4.888, 2.552, 21.624], [4.955, 1.524, 17.767], [6.59, 8.088, 17.957], [4.887, 6.329, 23.014], [8.386, 2.553, 21.622], [-0.365, 5.034, 23.381], [6.515, 3.911, 19.722], [4.54, 0.37, 16.095], [3.169, 4.042, 19.864], [1.386, 7.799, 21.62], [1.559, 6.828, 16.943], [6.636, 8.919, 21.91], [7.961, 4.173, 14.141], [5.783, 5.108, 14.803], [1.409, 9.584, 14.645], [2.431, 8.24, 13.307], [8.115, 0.325, 15.649], [9.691, 4.077, 14.423], [3.206, 6.436, 18.949], [4.736, 5.554, 16.199], [4.865, 7.195, 16.916], [8.343, 5.524, 19.261], [6.217, 9.498, 15.364], [9.638, 7.287, 14.475], [10.031, 0.591, 14.47], [3.112, 9.414, 15.965], [4.801, 2.915, 14.486], [3.368, 1.822, 15.529], [0.129, 5.692, 14.63], [6.269, 6.596, 19.227], [10.223, 1.352, 12.848], [6.432, 1.511, 11.826]]}, "notes_on_the_results": {"known_limit": "Where our DFT code holds a lanthanide's 4f shell in the core, it uses pslibrary's PAW files with an added f projector. That projector was set by agreement with VASP, so a repeat in VASP isn't wholly independent. "}, "run_times": ["melt and quench of 2 cells with the learned potential PET-MAD, 64 runs (164 atoms): 2,379 to 7,115 s each on 4 vCPUs (AMD EPYC, Intel Xeon).", "r²SCAN relaxation in our DFT code, 128 runs (164 atoms): 133 to 1,207 s each on 16 vCPUs (AMD EPYC, Intel Xeon).", "HSE06 single point in our DFT code, 4 runs (164 atoms): 446 to 975 s each on 16 vCPUs (AMD EPYC, Intel Xeon)."]}